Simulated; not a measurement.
{"formula": "SrPtO3", "space_group": "Cmcm", "property": "elastic stiffness", "method": {"name": "r²SCAN, from the stresses under strains of about 1% with the atoms relaxed, at 0 K", "program": "dft", "known_error": "In our tests of r²SCAN on semiconductors and insulators without moments, the bulk modulus was typically 6% from the measured one (167 crystals), and the shear modulus 4%, mostly too high (57)."}, "notes": ["The constants are the independent ones, in Voigt's notation, with x along a and y in the plane of a and b.", "The first three moduli are a polycrystal's, as Hill's means of Reuss's and Voigt's bounds, and they give the sound speeds and the Debye temperature. The hydrostatic bulk modulus is a single crystal's, in the limit of zero pressure. The minimum conductivity is Cahill's estimate of what vibrations alone would carry in the same solid fully disordered, at high temperature, and isn't the crystal's.", "An elastically stable crystal can still have unstable vibrations.", "The values leave out spin–orbit coupling.", "The remaining notes are on the crystal's structure and ground state.", "In our tests on compounds of Rh, Ir, Pd, Pt or Au with oxygen or a halogen, the gap in r²SCAN was typically 30 to 50% narrower than HSE06's, which may itself be too wide."], "values": {"bulk_modulus_GPa": 163, "shear_modulus_GPa": 77.0, "young_modulus_GPa": 200, "poisson_ratio": 0.3, "elastically_stable": true, "elastic_constants_GPa": {"C11": 355, "C12": 92.6, "C13": 72.3, "C22": 215, "C23": 134, "C33": 312, "C44": 72.4, "C55": 56.1, "C66": 83.0}, "density_g_per_cm3": 8.82, "hydrostatic_bulk_modulus_GPa": 161, "bulk_modulus_bounds_GPa": [161, 164], "shear_modulus_bounds_GPa": [73.0, 81.1], "universal_anisotropy_index": 0.58, "bulk_over_shear_modulus": 2.11, "young_moduli_along_x_y_z_GPa": [314, 146, 227], "linear_compressibilities_along_x_y_z_per_TPa": [1.74, 2.95, 1.54], "longitudinal_sound_speed_km_per_s": 5.48, "transverse_sound_speed_km_per_s": 2.96, "mean_sound_speed_km_per_s": 3.3, "debye_temperature_K": 424, "minimum_lattice_thermal_conductivity_W_per_m_K": 1.2}, "structure": {"cell": {"a": 3.206, "b": 10.28, "c": 7.56}, "sites": [["Sr", "4c", 0, 0.2483, 0.25], ["Pt", "4a", 0, 0, 0], ["O", "4c", 0, 0.9275, 0.25], ["O", "8f", 0, 0.3786, 0.5436]], "relaxed_in": "r²SCAN", "starting_structure": "a calculated one from the Open Quantum Materials Database"}, "ground_state": {"method": "r²SCAN", "program": "dft", "energy_above_hull_meV_per_atom": 0, "magnetic_order": "none"}, "run_times": {"this_property": ["r²SCAN relaxation in a fixed cell for the elastic constants, 6 runs (10 atoms, 144 k-points): from 6 s (3 steps) to 13 s (4 steps) on 16 vCPUs (AMD EPYC), summing to 55 s.", "r²SCAN relaxation in a fixed cell for the elastic constants (10 atoms, 144 k-points, 2 steps): 14 s on 4 vCPUs (AMD EPYC).", "Together these used 16 vCPU-minutes."]}}